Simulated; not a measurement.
{"formula": "C10H8Br2CdCl2N2", "space_group": "P2_1/c", "property": "band gap under pressure", "method": {"name": "r²SCAN+rVV10, from cells of slightly less and more volume with the shape and atoms relaxed, at 0 K", "program": "dft", "known_error": "In our tests of r²SCAN on nine mostly stiff crystals without moments, the gap's dE/d ln V was on average 1.0 eV from the measured one and its dE/dP 7 meV per GPa, though a soft crystal's error per GPa can be many times that."}, "notes": ["Its molecules, chains or layers are only weakly bound to one another, so the modulus, and any slope per GPa, is rough.", "The remaining notes are on the crystal's structure and ground state.", "The gap in r²SCAN+rVV10 is typically 20 to 30% too narrow, by our tests."], "caution": "Some of these results are doubtful; see the notes after them.", "values": {"gap_slope_with_pressure_meV_per_GPa": -4.7, "gap_slope_with_log_volume_eV": 0.07, "least_direct_gap_slope_with_log_volume_eV": 1.58, "hydrostatic_bulk_modulus_GPa": 15.3}, "structure": {"cell": {"a": 3.807, "b": 14.414, "c": 11.697, "beta": 89.98}, "sites": [["N", "4e", 0.0085, 0.159, 0.952], ["H", "4e", 0.0126, 0.0813, 0.3692], ["H", "4e", 0.2404, 0.6997, 0.2616], ["H", "4e", 0.2336, 0.6333, 0.7019], ["H", "4e", 0.2495, 0.1964, 0.1032], ["Cd", "2a", 0, 0, 0], ["C", "4e", 0.0108, 0.154, 0.3925], ["C", "4e", 0.1276, 0.7205, 0.1806], ["C", "4e", 0.1248, 0.687, 0.6479], ["C", "4e", 0.1416, 0.2222, 0.0236], ["C", "4e", 0.1442, 0.1842, 0.4964], ["Br", "4e", 0.324, 0.0992, 0.6046], ["Cl", "4e", 0.5009, 0.5311, 0.3461]], "relaxed_in": "r²SCAN+rVV10", "starting_structure": "a measured one from the Crystallography Open Database"}, "ground_state": {"method": "r²SCAN+rVV10", "program": "dft", "energy_above_hull_meV_per_atom": 303, "band_gap_eV": 3.78, "magnetic_order": "none"}, "notes_on_the_results": {"notes": ["With 2% less and more volume (steps of 0.02 in ln V), and the shape and atoms relaxed, the pressure changes by +0.33 and −0.28 GPa, which is a bulk modulus of 15.3 GPa. Each 1% of volume changes a by 0.29%, b by 0.11% and c by 0.60%, and the angles too.", "The r²SCAN+rVV10 gap changes by −3 meV when squeezed and by 0 meV when stretched, so dE/d ln V is 0.07 eV and dE/dP is −4.7 meV per GPa. The two sides differ, so that slope is rough.", "The least direct gap changes by −34 meV when squeezed and by +29 meV when stretched, so its dE/d ln V is 1.58 eV and its dE/dP is −102.9 meV per GPa.", "A slope of under 1 eV in the volume is within the method's error, so even its sign is unsure."]}, "run_times": {"this_property": ["r²SCAN+rVV10 relaxation in a fixed cell, 9 runs (50 atoms, 64 k-points): from 23 s (1 step) to 75 s (7 steps) on 16 vCPUs (AMD EPYC), summing to 6.9 min.", "r²SCAN+rVV10 single point with band energies, 3 runs (50 atoms, 20 k-points, bands at 33 k-points): 13 to 18 s each on 16 vCPUs (AMD EPYC), summing to 48 s.", "Together these used 2.1 vCPU-hours."]}}